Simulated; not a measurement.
{"formula": "Pr3Si2S8Br", "space_group": "C2/c", "property": "infrared spectrum", "method": {"name": "r²SCAN, from the harmonic vibrations at Γ and the Born charges", "program": "our DFT code", "known_error": "In our tests of r²SCAN on 200 measured infrared and Raman lines of 41 crystals, half of the frequencies were within 1.6% and nine in ten within 7%, soft ones worst, but no intensity was compared with a measurement; none of those tests used our PAW files with 4f in the core."}, "notes": ["By symmetry, the optical modes are 20Ag + 22Bg, seen in Raman spectra alone; and 19Au + 20Bu, seen in infrared spectra alone.", "Only a few kinds of bond are examined in naming a mode's motion, so it may also stretch others.", "The lines are at their harmonic, transverse frequencies. Stability away from Γ wasn't calculated. Intensities are areas, averaged over directions and for a mole of the formula as it's written. A relative one has the largest as 100, and is null where symmetry forbids the line. Brackets give the direction of the field that is absorbed. Only the main shares of the kinetic energy are given.", "The remaining notes are on the crystal's structure and ground state.", "Pr is calculated as trivalent, with its 4f electrons held in the core, so their moment and levels are left out. Its PAW file is pslibrary's, regenerated with an added f projector that was set by agreement with VASP.", "The gap in r²SCAN is usually too narrow, but the 4f levels that are left out, above all Pr's and Tb's, can really lie inside a wide gap, and make the real one narrower still."], "caution": "Some of these results are doubtful; see the notes after them.", "structure": {"cell": {"a": 15.831, "b": 7.786, "c": 11.005, "beta": 97.21}, "sites": [["Pr", "4e", 0, 0.1073, 0.25], ["Pr", "8f", 0.1952, 0.379, 0.6844], ["Si", "8f", 0.1602, 0.034, 0.0305], ["S", "8f", 0.0668, 0.1546, 0.5495], ["S", "8f", 0.1459, 0.2467, 0.1448], ["S", "8f", 0.1487, 0.0946, 0.842], ["S", "8f", 0.2169, 0.4287, 0.4155], ["Br", "4e", 0, 0.5047, 0.25]], "relaxed_in": "r²SCAN", "starting_structure": "a measured one from the Crystallography Open Database"}, "values": {"infrared_active_lines": 39, "strongest_line_cm-1": 548, "its_intensity_km_per_mol": 776, "total_intensity_km_per_mol": 5801, "highest_polar_longitudinal_frequency_cm-1": 577, "lines": [{"frequency_cm-1": 50, "symmetry": "Bg", "relative_intensity": null, "raman_active": true, "kinetic_energy": "Br 73%, Pr 23%"}, {"frequency_cm-1": 55, "symmetry": "Bu (⊥ b)", "relative_intensity": 4, "raman_active": false, "kinetic_energy": "Br 60%, Pr 33%"}, {"frequency_cm-1": 56, "symmetry": "Ag", "relative_intensity": null, "raman_active": true, "kinetic_energy": "Pr 72%, S 18%"}, {"frequency_cm-1": 57, "symmetry": "Bu (⊥ b)", "relative_intensity": 4, "raman_active": false, "kinetic_energy": "Pr 60%, Br 28%"}, {"frequency_cm-1": 57, "symmetry": "Bg", "relative_intensity": null, "raman_active": true, "kinetic_energy": "Pr 65%, S 19%, Br 17%"}, {"frequency_cm-1": 62, "symmetry": "Bg", "relative_intensity": null, "raman_active": true, "kinetic_energy": "Pr 57%, Br 31%"}, {"frequency_cm-1": 67, "symmetry": "Au (∥ b)", "relative_intensity": 3, "raman_active": false, "kinetic_energy": "Pr 72%, S 22%"}, {"frequency_cm-1": 68, "symmetry": "Bg", "relative_intensity": null, "raman_active": true, "kinetic_energy": "Pr 47%, Br 43%", "motion": "stretches Pr–Br"}, {"frequency_cm-1": 71, "symmetry": "Bu (⊥ b)", "relative_intensity": 16, "raman_active": false, "kinetic_energy": "Br 58%, Pr 34%", "motion": "stretches Pr–Br"}, {"frequency_cm-1": 80, "symmetry": "Ag", "relative_intensity": null, "raman_active": true, "kinetic_energy": "Pr 81%"}, {"frequency_cm-1": 84, "symmetry": "Ag", "relative_intensity": null, "raman_active": true, "kinetic_energy": "Pr 76%, S 16%"}, {"frequency_cm-1": 85, "symmetry": "Au (∥ b)", "relative_intensity": 0, "raman_active": false, "kinetic_energy": "Pr 76%"}, {"frequency_cm-1": 94, "symmetry": "Ag", "relative_intensity": null, "raman_active": true, "kinetic_energy": "Pr 79%, S 16%"}, {"frequency_cm-1": 100, "symmetry": "Bg", "relative_intensity": null, "raman_active": true, "kinetic_energy": "Pr 64%, Br 18%, S 15%"}, {"frequency_cm-1": 105, "symmetry": "Au (∥ b)", "relative_intensity": 0, "raman_active": false, "kinetic_energy": "Pr 75%"}, {"frequency_cm-1": 107, "symmetry": "Bu (⊥ b)", "relative_intensity": 1, "raman_active": false, "kinetic_energy": "Pr 54%, S 25%"}, {"frequency_cm-1": 109, "symmetry": "Bg", "relative_intensity": null, "raman_active": true, "kinetic_energy": "Pr 77%"}, {"frequency_cm-1": 111, "symmetry": "Ag", "relative_intensity": null, "raman_active": true, "kinetic_energy": "Br 68%, Pr 23%", "motion": "stretches Pr–Br"}, {"frequency_cm-1": 112, "symmetry": "Au (∥ b)", "relative_intensity": 12, "raman_active": false, "kinetic_energy": "Br 54%, Pr 34%", "motion": "stretches Pr–Br"}, {"frequency_cm-1": 115, "symmetry": "Bu (⊥ b)", "relative_intensity": 8, "raman_active": false, "kinetic_energy": "Pr 58%, S 30%"}, {"frequency_cm-1": 115, "symmetry": "Ag", "relative_intensity": null, "raman_active": true, "kinetic_energy": "S 84%"}, {"frequency_cm-1": 119, "symmetry": "Bg", "relative_intensity": null, "raman_active": true, "kinetic_energy": "Pr 66%, S 30%"}, {"frequency_cm-1": 127, "symmetry": "Au (∥ b)", "relative_intensity": 2, "raman_active": false, "kinetic_energy": "S 50%, Pr 24%, Si 15%"}, {"frequency_cm-1": 128, "symmetry": "Bu (⊥ b)", "relative_intensity": 20, "raman_active": false, "kinetic_energy": "S 76%"}, {"frequency_cm-1": 129, "symmetry": "Ag", "relative_intensity": null, "raman_active": true, "kinetic_energy": "S 75%", "motion": "stretches Pr–S"}, {"frequency_cm-1": 134, "symmetry": "Bu (⊥ b)", "relative_intensity": 22, "raman_active": false, "kinetic_energy": "S 70%, Pr 22%", "motion": "stretches Pr–S"}, {"frequency_cm-1": 137, "symmetry": "Bg", "relative_intensity": null, "raman_active": true, "kinetic_energy": "S 73%", "motion": "shifts SiS₄ groups"}, {"frequency_cm-1": 138, "symmetry": "Au (∥ b)", "relative_intensity": 21, "raman_active": false, "kinetic_energy": "S 76%, Pr 16%", "motion": "stretches Pr–S"}, {"frequency_cm-1": 140, "symmetry": "Bu (⊥ b)", "relative_intensity": 25, "raman_active": false, "kinetic_energy": "S 49%, Pr 36%"}, {"frequency_cm-1": 145, "symmetry": "Ag", "relative_intensity": null, "raman_active": true, "kinetic_energy": "S 68%, Si 21%"}, {"frequency_cm-1": 151, "symmetry": "Bg", "relative_intensity": null, "raman_active": true, "kinetic_energy": "S 67%, Pr 24%", "motion": "stretches Pr–S"}, {"frequency_cm-1": 153, "symmetry": "Au (∥ b)", "relative_intensity": 17, "raman_active": false, "kinetic_energy": "S 69%, Pr 22%", "motion": "stretches Pr–S"}, {"frequency_cm-1": 155, "symmetry": "Bg", "relative_intensity": null, "raman_active": true, "kinetic_energy": "S 63%, Si 17%"}, {"frequency_cm-1": 157, "symmetry": "Ag", "relative_intensity": null, "raman_active": true, "kinetic_energy": "S 69%, Si 20%", "motion": "shifts SiS₄ groups"}, {"frequency_cm-1": 157, "symmetry": "Bu (⊥ b)", "relative_intensity": 22, "raman_active": false, "kinetic_energy": "S 51%, Pr 38%", "motion": "stretches Pr–S"}, {"frequency_cm-1": 168, "symmetry": "Au (∥ b)", "relative_intensity": 0, "raman_active": false, "kinetic_energy": "S 94%", "motion": "turns SiS₄ groups"}, {"frequency_cm-1": 170, "symmetry": "Bg", "relative_intensity": null, "raman_active": true, "kinetic_energy": "S 89%", "motion": "turns SiS₄ groups"}, {"frequency_cm-1": 177, "symmetry": "Bu (⊥ b)", "relative_intensity": 6, "raman_active": false, "kinetic_energy": "S 77%, Pr 17%", "motion": "turns SiS₄ groups"}, {"frequency_cm-1": 177, "symmetry": "Au (∥ b)", "relative_intensity": 13, "raman_active": false, "kinetic_energy": "S 76%", "motion": "stretches Pr–S"}, {"frequency_cm-1": 186, "symmetry": "Bg", "relative_intensity": null, "raman_active": true, "kinetic_energy": "S 86%", "motion": "stretches Pr–S"}, {"frequency_cm-1": 192, "symmetry": "Ag", "relative_intensity": null, "raman_active": true, "kinetic_energy": "S 78%", "motion": "stretches Pr–S"}, {"frequency_cm-1": 200, "symmetry": "Au (∥ b)", "relative_intensity": 3, "raman_active": false, "kinetic_energy": "S 87%", "motion": "stretches Pr–S"}, {"frequency_cm-1": 203, "symmetry": "Bu (⊥ b)", "relative_intensity": 31, "raman_active": false, "kinetic_energy": "S 80%", "motion": "turns SiS₄ groups"}, {"frequency_cm-1": 205, "symmetry": "Ag", "relative_intensity": null, "raman_active": true, "kinetic_energy": "S 92%", "motion": "bends SiS₄ groups"}, {"frequency_cm-1": 208, "symmetry": "Bg", "relative_intensity": null, "raman_active": true, "kinetic_energy": "S 77%", "motion": "bends SiS₄ groups"}, {"frequency_cm-1": 213, "symmetry": "Au (∥ b)", "relative_intensity": 0, "raman_active": false, "kinetic_energy": "S 81%, Si 17%"}, {"frequency_cm-1": 214, "symmetry": "Ag", "relative_intensity": null, "raman_active": true, "kinetic_energy": "S 86%", "motion": "stretches Pr–S"}, {"frequency_cm-1": 216, "symmetry": "Bg", "relative_intensity": null, "raman_active": true, "kinetic_energy": "S 71%", "motion": "stretches Pr–S"}, {"frequency_cm-1": 231, "symmetry": "Bu (⊥ b)", "relative_intensity": 3, "raman_active": false, "kinetic_energy": "S 92%", "motion": "bends SiS₄ groups"}, {"frequency_cm-1": 245, "symmetry": "Ag", "relative_intensity": null, "raman_active": true, "kinetic_energy": "S 90%", "motion": "bends SiS₄ groups"}, {"frequency_cm-1": 248, "symmetry": "Bg", "relative_intensity": null, "raman_active": true, "kinetic_energy": "S 91%", "motion": "stretches Pr–S"}, {"frequency_cm-1": 249, "symmetry": "Bu (⊥ b)", "relative_intensity": 20, "raman_active": false, "kinetic_energy": "S 90%", "motion": "bends SiS₄ groups"}, {"frequency_cm-1": 250, "symmetry": "Au (∥ b)", "relative_intensity": 22, "raman_active": false, "kinetic_energy": "S 86%", "motion": "bends SiS₄ groups"}, {"frequency_cm-1": 260, "symmetry": "Bu (⊥ b)", "relative_intensity": 5, "raman_active": false, "kinetic_energy": "S 89%", "motion": "bends SiS₄ groups"}, {"frequency_cm-1": 261, "symmetry": "Au (∥ b)", "relative_intensity": 10, "raman_active": false, "kinetic_energy": "S 89%", "motion": "bends SiS₄ groups"}, {"frequency_cm-1": 271, "symmetry": "Bu (⊥ b)", "relative_intensity": 39, "raman_active": false, "kinetic_energy": "S 89%", "motion": "bends SiS₄ groups"}, {"frequency_cm-1": 277, "symmetry": "Au (∥ b)", "relative_intensity": 0, "raman_active": false, "kinetic_energy": "S 96%", "motion": "bends SiS₄ groups"}, {"frequency_cm-1": 277, "symmetry": "Bg", "relative_intensity": null, "raman_active": true, "kinetic_energy": "S 92%", "motion": "bends SiS₄ groups"}, {"frequency_cm-1": 283, "symmetry": "Ag", "relative_intensity": null, "raman_active": true, "kinetic_energy": "S 94%", "motion": "bends SiS₄ groups"}, {"frequency_cm-1": 285, "symmetry": "Bu (⊥ b)", "relative_intensity": 36, "raman_active": false, "kinetic_energy": "S 78%, Si 19%", "motion": "bends SiS₄ groups"}, {"frequency_cm-1": 289, "symmetry": "Au (∥ b)", "relative_intensity": 1, "raman_active": false, "kinetic_energy": "S 95%", "motion": "bends SiS₄ groups"}, {"frequency_cm-1": 290, "symmetry": "Bg", "relative_intensity": null, "raman_active": true, "kinetic_energy": "S 97%", "motion": "bends SiS₄ groups"}, {"frequency_cm-1": 290, "symmetry": "Ag", "relative_intensity": null, "raman_active": true, "kinetic_energy": "S 83%, Si 16%", "motion": "bends SiS₄ groups"}, {"frequency_cm-1": 304, "symmetry": "Bg", "relative_intensity": null, "raman_active": true, "kinetic_energy": "S 92%", "motion": "bends SiS₄ groups"}, {"frequency_cm-1": 305, "symmetry": "Ag", "relative_intensity": null, "raman_active": true, "kinetic_energy": "S 98%", "motion": "bends SiS₄ groups"}, {"frequency_cm-1": 408, "symmetry": "Bu (⊥ b)", "relative_intensity": 0, "raman_active": false, "kinetic_energy": "S 99%", "motion": "stretches Si–S symmetrically"}, {"frequency_cm-1": 409, "symmetry": "Bg", "relative_intensity": null, "raman_active": true, "kinetic_energy": "S 99%", "motion": "stretches Si–S symmetrically"}, {"frequency_cm-1": 410, "symmetry": "Ag", "relative_intensity": null, "raman_active": true, "kinetic_energy": "S 100%", "motion": "stretches Si–S symmetrically"}, {"frequency_cm-1": 415, "symmetry": "Au (∥ b)", "relative_intensity": 2, "raman_active": false, "kinetic_energy": "S 100%", "motion": "stretches Si–S symmetrically"}, {"frequency_cm-1": 519, "symmetry": "Ag", "relative_intensity": null, "raman_active": true, "kinetic_energy": "Si 62%, S 38%", "motion": "stretches Si–S antisymmetrically"}, {"frequency_cm-1": 519, "symmetry": "Au (∥ b)", "relative_intensity": 63, "raman_active": false, "kinetic_energy": "Si 62%, S 38%", "motion": "stretches Si–S antisymmetrically"}, {"frequency_cm-1": 528, "symmetry": "Bu (⊥ b)", "relative_intensity": 76, "raman_active": false, "kinetic_energy": "Si 60%, S 40%", "motion": "stretches Si–S antisymmetrically"}, {"frequency_cm-1": 533, "symmetry": "Bg", "relative_intensity": null, "raman_active": true, "kinetic_energy": "Si 61%, S 39%", "motion": "stretches Si–S antisymmetrically"}, {"frequency_cm-1": 533, "symmetry": "Ag", "relative_intensity": null, "raman_active": true, "kinetic_energy": "Si 62%, S 38%", "motion": "stretches Si–S antisymmetrically"}, {"frequency_cm-1": 534, "symmetry": "Bu (⊥ b)", "relative_intensity": 80, "raman_active": false, "kinetic_energy": "Si 61%, S 39%", "motion": "stretches Si–S antisymmetrically"}, {"frequency_cm-1": 540, "symmetry": "Au (∥ b)", "relative_intensity": 49, "raman_active": false, "kinetic_energy": "Si 61%, S 38%", "motion": "stretches Si–S antisymmetrically"}, {"frequency_cm-1": 543, "symmetry": "Bg", "relative_intensity": null, "raman_active": true, "kinetic_energy": "Si 62%, S 37%", "motion": "stretches Si–S antisymmetrically"}, {"frequency_cm-1": 546, "symmetry": "Bg", "relative_intensity": null, "raman_active": true, "kinetic_energy": "Si 64%, S 36%", "motion": "stretches Si–S antisymmetrically"}, {"frequency_cm-1": 547, "symmetry": "Ag", "relative_intensity": null, "raman_active": true, "kinetic_energy": "Si 62%, S 38%", "motion": "stretches Si–S antisymmetrically"}, {"frequency_cm-1": 548, "symmetry": "Bu (⊥ b)", "relative_intensity": 100, "raman_active": false, "kinetic_energy": "Si 62%, S 37%", "motion": "stretches Si–S antisymmetrically"}, {"frequency_cm-1": 570, "symmetry": "Au (∥ b)", "relative_intensity": 8, "raman_active": false, "kinetic_energy": "Si 64%, S 36%", "motion": "stretches Si–S antisymmetrically"}]}, "ground_state": {"method": "r²SCAN", "program": "our DFT code", "energy_above_hull_meV_per_atom": 0, "magnetic_order_without_4f_moments": "none"}, "notes_on_the_results": {"notes": ["The second strongest line, at 534 cm⁻¹, is 80% as strong as the strongest, so a small error could make them change places.", "The Born charges, as means over directions and each element's atoms, are 3.99 for Pr, 2.71 for Si, −1.99 for S and −1.52 for Br. A line's dipole needn't follow from the mean Born charges, since their principal values run from 3.01 to 5.02 for Pr, from 2.16 to 3.52 for Si, from −2.82 to −1.34 for S and from −2.14 to −0.58 for Br."]}, "run_times": {"this_property": ["Our DFT code, r²SCAN DFPT Γ-point phonons, permittivity and Born charges with their ground state (28 atoms, 18 k-points, 144-point k-mesh for the field's response in a reduced basis): 18 min on 16 vCPUs (AMD EPYC)."]}}